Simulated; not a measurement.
{"formula": "NaF", "space_group": "Fm-3m", "property": "relaxed structure and ground state", "method": {"name": "PBE", "program": "dft", "in_general": "The crystal is relaxed with density functional theory in a plane-wave PAW code, using PBE, a GGA functional, with spin. DFT starts from a learned potential's guess (PET-MAD or PET-OMat) where that lies near the starting structure, and from the starting structure too where the guess goes far. A few collinear magnetic orders are tried wherever a moment survives, and the relaxation keeps the starting symmetry unless such an order lowers it. All this is at 0 K, for perfectly ordered crystals, without zero-point energy, spin–orbit coupling, a Hubbard U or long-range dispersion forces."}, "structure": {"cell": {"a": 4.701}, "sites": [["Na", "4a", 0, 0, 0], ["F", "4b", 0.5, 0.5, 0.5]], "relaxed_in": "PBE", "starting_structure": "a measured one from the Crystallography Open Database", "before_relaxation": {"space_group": "Fm-3m", "cell": {"a": 4.634}, "sites": [["Na", "4a", 0, 0, 0], ["F", "4b", 0.5, 0.5, 0.5]]}}, "values": {"volume_Å3_per_atom": 12.99, "density_g_per_cm3": 2.68, "formation_energy_eV_per_atom": -2.709, "band_gap_eV": 6.09, "least_direct_gap_eV": 6.09, "magnetic_order": "none"}, "measured": ["Measured at 303 K: a = 4.634 Å (Deshpande, Acta Crystallographica, 1961; COD 9007457). The relaxed volume is 4.4% larger."], "notes_on_the_results": {"notes": ["Relaxed NaF: space group Fm-3m, 2 atoms in the primitive cell, 12.99 Å³ per atom, 2.68 g/cm³", "Neighbours: Na has 6 F at 2.35 Å [NaF₆ octahedron]. F has 6 Na at 2.35 Å. The shortest Na–Na distance is 3.32 Å.", "Formation energy: −2.709 eV per atom, from bcc Na (space group Im-3m) and F₂ molecules.", "Magnetism: no moments survive from a start with parallel spins.", "Band gap (PBE): 6.09 eV, direct, at Γ."]}, "run_times": {"this_calculation": ["PBE single point, 2 runs (2 atoms): 1 s (7×7×7 k-mesh, spin-polarised) and 1 s (11×11×11 k-mesh) on 4 vCPUs (Intel Xeon).", "PBE relaxation (2 atoms, 7×7×7 k-mesh, 5 steps): 8 s on 4 vCPUs (Intel Xeon).", "PBE single point with band energies, 2 runs (2 atoms, 7×7×7 k-mesh): 1 s (bands at 83 k-points) and 1 s (bands at 2 k-points) on 4 vCPUs (Intel Xeon).", "Together these used 48 vCPU-seconds."]}}